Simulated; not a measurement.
{"compound": "Fe(C14H14O)", "formula": "C14H14FeO", "g_per_mol": 254.1, "ligands_with_charges_guessed_from_their_bond_lengths": {"C14H14O": "CC(CC([O-])=C1C=CC=C1)c1cc[cH-]c1, bound by 10 C"}, "crystal": "The start is a measured structure (at 198 K, Tebben et al., 2006, doi:10.1039/b515043d; COD 7006885). As it's used here, it's in P2_12_12_1 and is made of molecules, with 4 C14H14FeO in a primitive cell.", "method": "Plane-wave PAW DFT in VASP 6.6.1, at 520 eV, without spin–orbit coupling. rev-vdW-DF2 relaxed the crystal, with its cell and in its starting symmetry unless a mode at Γ proved clearly unstable, and the free molecule. r²SCAN-D4, r²SCAN+rVV10 and, in all but the dearest crystals, PBE0-D4 are single points on those structures. The compound is taken to stay this crystal and to evaporate whole: melting, other crystal forms, the loss of a ligand and decomposition weren't calculated, so a value doesn't show that it can be sublimed. Each molecule is in a cube that keeps it over 9 Å from its images, with a dipole correction. The crystal's k-mesh is 3×2×2 for its energies, in a primitive cell of 5.7×13.5×13.6 Å, and repeats over at least 10.5 Å for its relaxation. PBE0's exact exchange is cut off at 7 Å in both phases. No larger or smaller molecule was tried in the vapour. Every method shares rev-vdW-DF2's harmonic vibrations. The crystal has no thermal expansion or disorder, which overstates the entropy of sublimation and the pressure. The gas is ideal, with one conformer and any mirror image. Above its melting point the real pressure is the liquid's, which is lower. The vibrations come from finite differences, of 0.007 Å in the gas and 0.007 Å in the crystal, in a cell of 240 atoms at one k-point, with Phonopy and no dipole–dipole correction. Imaginary modes count as real, and none as under 8 cm⁻¹. By our own approximation, each group that can turn has a weak further spring, so that its entropy tends to a free rotor's and doesn't grow without limit.", "known_errors": ["In a check against measurements, rev-vdW-DF2 met our marks for enthalpies and temperatures, but missed our mark for changes between like compounds. They're mostly halides, carbonyls, cyclopentadienyls and β-diketonates, with no amide or alkoxide. Some vibrations, single points and gases' shapes were redone after its first scores.", "On 69 measured crystals the enthalpy's mean error was 13% in rev-vdW-DF2, 13% in r²SCAN-D4, 19% in r²SCAN+rVV10 and 11% in PBE0-D4, with biases of +8%, +3%, +17% and +3%. Part of that is the measurements', as two of one compound differ by 13% on average, in the 39 that have several. In rev-vdW-DF2 the change between 92 like pairs was off by 14 kJ/mol (81% of its mean size), with the right sign in 40 of the 53 changes of 10 kJ/mol or more.", "On 29, the kelvins at which a measured pressure is reached were off by 8%, 12%, 8% and 12%, in that order of methods, and the pressures by a mean 1.0, 1.6, 1.0 and 1.7 powers of ten. For the 16 metal-organics, hypothetical packings included, log10 of the calculated pressure over the measured one averaged +1.2, +1.9, +0.1 and +2.4, and 9 M(acac)3's entropies of sublimation were 12 to 20% too high, which r²SCAN+rVV10's high enthalpies offset.", "Hypothetical packings were off by 24% in 25 enthalpies and 15% in 6 temperatures, in rev-vdW-DF2. The worst temperature, ZrBr4's, was off by -44%.", "A second DFT program, our DFT code, repeated 44 early crystals' static energies on the same structures. It differed by a mean 1.5% in r²SCAN+rVV10, but was always lower in rev-vdW-DF2: by 4 to 7% for compounds with carbon, and by up to 18% for halides.", "In small crystals, 680 eV (six tested) or finer grids (five) moved the static energies by 0.6% at most. Another 3 Å on the least vacuum and the mesh's least repeat (eleven) moved them by up to 0.3%, or 2% in SbI3. A larger cell for the vibrations moved six crystals' entropies by up to 1.6%, and their lowest optical modes by up to 7%, but in 39 whose first cell had forces of over 0.04 eV/Å it moved the entropy by up to 6%, and in 17 of those a low mode by 10 to 58%. ", "For a random 30 early molecules of over 35 atoms, a longer search of the gas's shapes, from another seed, gained at most 0.6 kJ/mol (0.3% of the static energy). "], "spin": {"net_unpaired_electrons": "0", "about": "No other spin of the crystal's own molecule was calculated."}, "sublimation": [{"change": "Fe(C14H14O), crystal → Fe(C14H14O), gas", "static_energy_kJ_per_mol": {"rev-vdW-DF2": 114.2, "r²SCAN-D4": 106.3, "r²SCAN+rVV10": 122.6, "PBE0-D4": 101.8, "range": "20.8 kJ/mol, 19% of their mean size"}, "enthalpy_at_298_K_kJ_per_mol": {"rev-vdW-DF2": 108.3, "r²SCAN-D4": 100.4, "r²SCAN+rVV10": 116.7, "PBE0-D4": 95.8, "range": "20.9 kJ/mol, 20% of their mean size"}, "entropy_at_298_K_and_1_bar_J_per_mol_K": 215, "zero_point_change_kJ_per_mol": -4.1}], "vapour_pressure_over_the_crystal": {"°C": [25, 75, 125, 175], "log10_Pa": {"rev-vdW-DF2": [0.0], "r²SCAN-D4": [-1.4, 1.1, 3.0, 4.5], "r²SCAN+rVV10": [-4.2, -1.3, 0.9, 2.6], "PBE0-D4": [-0.6, 1.8, 3.6, 5.0]}, "K_at_which_it_is_133_Pa_(1_Torr)": {"rev-vdW-DF2": 402, "r²SCAN-D4": 373, "r²SCAN+rVV10": 434, "PBE0-D4": 356, "range": "78 K, 20% of their mean size"}}, "parts_of_the_first_static_energy_kJ_per_mol": {"parting_the_rigid_molecules_in_rev-vdW-DF2": 116.6, "their_relaxing_in_the_gas_in_rev-vdW-DF2": -2.4, "the_D4_term_of_r²SCAN-D4": 60.0, "the_D4_term_of_PBE0-D4": 98.9}, "in_rev-vdW-DF2": {"mean_bonds_Å": {"measured": {"Fe–C": 2.045}, "relaxed_crystal": {"Fe–C": 2.037}, "gas": {"Fe–C": 2.032}}, "crystal": {"density_g_per_cm3": 1.605, "short_contacts_between_molecules_Å": {"O···H": 2.36, "C···H": 2.71, "C···C": 3.41, "Fe···C": 4.1}, "lowest_optical_modes_at_Γ_cm-1": "19 27 33 36 41 51 53 56 57 60 62 65", "space_group": "P2_12_12_1", "hall_symbol": "P 2ac 2ab", "cell_Å_and_degrees": [5.696, 13.532, 13.648, 90.0, 90.0, 90.0], "fractional_sites": "Fe 0.1596 0.9885 0.4667; O 0.7209 0.9872 0.2515; C 0.9298 0.9930 0.2773; C 0.2789 0.7499 0.2579; C 0.1094 0.9210 0.2370; C 0.1145 0.8273 0.3027; C 0.2418 0.1365 0.4723; C 0.0165 0.1198 0.5164; C 0.4084 0.9076 0.5391; C 0.1785 0.8836 0.5747; C 0.2375 0.0987 0.3743; C 0.8686 0.0742 0.4451; C 0.4133 0.8876 0.4359; C 0.0424 0.8483 0.4934; C 0.0040 0.0599 0.3566; C 0.1865 0.8516 0.4069; H 0.4614 0.7773 0.2570; H 0.2269 0.7323 0.1822; H 0.2747 0.6807 0.3004; H 0.2871 0.9534 0.2346; H 0.0565 0.9002 0.1621; H 0.9342 0.7966 0.3048; H 0.3927 0.1710 0.5074; H 0.9673 0.1361 0.5918; H 0.5538 0.9371 0.5821; H 0.1157 0.8927 0.6494; H 0.3853 0.0967 0.3236; H 0.6883 0.0500 0.4558; H 0.5594 0.9013 0.3863; H 0.8599 0.8244 0.4958"}, "gas": {"Fe(C14H14O)": {"search": "The learned potential OrbMol-v2 relaxed 16 shaken starts, with any groups turned, and no other isomer tried. DFT relaxed the shape that it has in the crystal's start, and the potential's lowest. They ended within 0.3 kJ/mol.", "ligand_atoms_at_bonding_distance": "Fe has 10 C", "dipole_D": 3.69, "symmetry_within_0.3_Å": {"symmetry_number": 1, "is_chiral": true}, "lowest_modes_cm-1": "48 111 163 187 204 217 240 246 286 320 376 379", "structure_Å": "Fe -0.592 0.126 0.650; O 0.566 1.255 -2.809; C 0.912 1.042 -1.646; C 2.447 -2.470 -1.125; C 2.015 0.030 -1.345; C 1.376 -1.382 -1.269; C -0.571 1.890 1.691; C -1.728 1.836 0.847; C -0.659 -1.451 1.943; C -1.698 -1.563 0.963; C 0.591 1.725 0.872; C -1.291 1.662 -0.500; C 0.597 -1.401 1.252; C -1.080 -1.588 -0.331; C 0.150 1.580 -0.499; C 0.344 -1.475 -0.162; H 3.147 -2.446 -1.973; H 1.986 -3.469 -1.086; H 3.028 -2.331 -0.200; H 2.528 0.252 -0.394; H 2.749 0.061 -2.165; H 0.847 -1.539 -2.227; H -0.573 2.010 2.772; H -2.761 1.897 1.181; H -0.797 -1.393 3.020; H -2.766 -1.608 1.163; H 1.621 1.707 1.222; H -1.914 1.547 -1.383; H 1.573 -1.285 1.721; H -1.594 -1.639 -1.290"}}}, "run_times": ["r²SCAN single point on a molecule, to choose its spin, in VASP (30 atoms): 169 s on 16 vCPUs (AMD EPYC).", "rev-vdW-DF2 relaxation of a crystal and its cell in VASP (120 atoms): 957 s on 16 vCPUs (AMD EPYC).", "rev-vdW-DF2 force constants of a crystal by finite differences in VASP, 6 runs (240 atoms): 4,096 to 6,089 s each on 32 vCPUs (AMD EPYC, Intel Xeon).", "phonons and free energies from the force constants, in Phonopy (120 atoms): 4 s on 4 vCPUs (Intel Xeon).", "single points on a crystal, up to r²SCAN+rVV10, in VASP (120 atoms): 563 s on 16 vCPUs (AMD EPYC).", "single points on a crystal, up to PBE0, in VASP (120 atoms): 5,768 s on 32 vCPUs (Intel Xeon).", "rev-vdW-DF2 single point on a molecule in its crystal's shape, in VASP (30 atoms): 115 s on 16 vCPUs (AMD EPYC).", "a search of a molecule's shapes, with the learned potential OrbMol-v2 (30 atoms): 36 s on 8 vCPUs (Intel Xeon).", "rev-vdW-DF2 relaxation of a molecule in VASP, 2 runs (30 atoms): 663 to 682 s each on 16 vCPUs (AMD EPYC, Intel Xeon).", "rev-vdW-DF2 force constants of a molecule by finite differences in VASP, 4 runs (30 atoms): 1,545 to 1,750 s each on 16 vCPUs (AMD EPYC, Intel Xeon).", "single points on a molecule, up to r²SCAN+rVV10, in VASP (30 atoms): 263 s on 16 vCPUs (Intel Xeon).", "single points on a molecule, up to PBE0, in VASP (30 atoms): 178 s on 16 vCPUs (Intel Xeon)."]}